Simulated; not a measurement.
{"formula": "YHf3Ru4", "space_group": "R-3m", "property": "electric field gradients and quadrupole couplings", "method": {"name": "r²SCAN", "program": "dft", "known_error": "In our tests on 74 crystals, 83 quadrupole couplings of various elements lay typically 10% from the measured ones, and within 25% four times in five, though small ones can be far off."}, "notes": ["The gradients are for atoms at rest. Vzz is the tensor's principal value of largest size. A coupling is the size of eQVzz/h, for the isotope's tabulated quadrupole moment Q (Stone, IAEA, INDC(NDS)-0833, 2021). A site's number counts its element's sites in the structure's order.", "Spin–orbit coupling is left out, which can move the gradients at and beside Hf. In our tests it moved some heavy elements' by next to nothing, and Bi's in Bi₂Se₃ by over half."], "caution": "Some of these results are doubtful; see the notes after them.", "values": {"sites": {"Y": {"Vzz_1e21_V_per_m2": 0.25, "asymmetry": 0.0}, "Hf1": {"Vzz_1e21_V_per_m2": -1.95, "asymmetry": 0.0, "Vzz_axis": "along c (towards a neighbouring Ru)", "isotope": "177Hf", "quadrupole_coupling_size_MHz": 159, "highest_NQR_line_MHz": 34.0}, "Hf2": {"Vzz_1e21_V_per_m2": 0.61, "asymmetry": 0.0, "Vzz_axis": "along c (towards a neighbouring Ru)", "isotope": "177Hf", "quadrupole_coupling_size_MHz": 50.1, "highest_NQR_line_MHz": 10.7}, "Ru1": {"Vzz_1e21_V_per_m2": 1.19, "asymmetry": 0.0, "isotope": "101Ru", "quadrupole_coupling_size_MHz": 13.3, "highest_NQR_line_MHz": 3.98}, "Ru2": {"Vzz_1e21_V_per_m2": -1.09, "asymmetry": 0.0, "isotope": "101Ru", "quadrupole_coupling_size_MHz": 12.1, "highest_NQR_line_MHz": 3.63}}}, "structure": {"cell": {"a": 4.616, "c": 22.723}, "sites": [["Y", "3a", 0, 0, 0], ["Hf", "3b", 0, 0, 0.5], ["Hf", "6c", 0, 0, 0.2485], ["Ru", "6c", 0, 0, 0.128], ["Ru", "6c", 0, 0, 0.3787]], "relaxed_in": "r²SCAN", "starting_structure": "a calculated one from the Alexandria database"}, "ground_state": {"method": "r²SCAN", "program": "dft", "energy_above_hull_meV_per_atom": 21, "magnetic_order": "none"}, "notes_on_the_results": {"notes": ["At Y, Ru1 and Ru2, a coarser mesh of k-points may change the gradient by up to a quarter, or by 0.04 × 10²¹ V/m² where it is small."]}, "run_times": {"this_property": ["r²SCAN single point with electric field gradients (8 atoms, 2,916 k-points): 18 s on 16 vCPUs (AMD EPYC).", "r²SCAN single point with electric field gradients (8 atoms, 1,372 k-points): 35 s on 4 vCPUs (AMD EPYC).", "Together these used 7.1 vCPU-minutes."]}}